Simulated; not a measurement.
{"material": "amorphous Fe₅₈B₂₆Ta₁₆", "nominal_atomic_percent": {"B": 26.0, "Fe": 58.0, "Ta": 16.0}, "how_its_cells_were_made": "The learned potential PET-OMat-S 1.0 cooled 4 melts of about 100 atoms (starting temperature 3600 to 3900 K) at 98 to 110 K/ps, with its pressure corrected to DFT's, to 45% of their starting temperature, and then to 300 K in a few ps. VASP, in r²SCAN at one k-point, with collinear spin from a ferromagnetic start, then relaxed each glass's atoms and volume at 0 K. So fast a quench leaves more disorder than a real glass has, and the composition may really crystallise or unmix.", "cell": "Number 2 of 4. One cell's values scatter about the glass's.", "atoms_in_the_cell": {"B": 26, "Fe": 58, "Ta": 16}, "structure": {"method": "A learned potential's quench, relaxed in r²SCAN by VASP.", "cubic_cell_side_angstrom": 10.367, "positions_angstrom": {"B": [[2.29, 4.72, 2.76], [10.24, 0.75, 8.91], [5.67, 5.21, 7.76], [8.91, 8.15, 1.2], [3.26, 6.32, 3.35], [8.41, 4.16, 4.56], [8.92, 1.8, 2.24], [5.42, 9.07, 2.87], [2.29, 4.91, 1.0], [6.64, 2.05, 6.97], [4.82, 9.57, 8.34], [0.7, 7.93, 9.06], [3.22, 3.04, 9.23], [8.59, 5.27, 8.69], [6.22, 2.03, 5.26], [0.38, 0.29, 0.13], [3.44, 6.38, 5.13], [3.72, 2.1, 3.5], [1.88, 4.03, 9.98], [0.16, 0.43, 7.26], [7.57, 2.81, 1.62], [7.38, 10.35, 9.81], [5.02, 8.75, 6.76], [0.98, 3.3, 6.11], [6.16, 5.13, 1.33], [9.31, 0.14, 6.07]], "Fe": [[1.32, 2.04, 9.75], [1.87, 3.14, 4.08], [7.47, 6.72, 1.49], [0.71, 8.42, 0.77], [8.04, 6.4, 4.46], [5.26, 7.05, 0.53], [8.59, 8.65, 5.4], [1.62, 5.13, 5.47], [6.28, 8.59, 5.05], [9.27, 10.07, 1.66], [1.53, 6.5, 2.12], [1.74, 4.26, 7.9], [6.89, 9.23, 7.84], [1.36, 9.8, 8.71], [10.16, 6.98, 5.71], [3.14, 8.32, 9.54], [7.15, 8.25, 10.05], [7.45, 3.59, 8.21], [4.86, 3.04, 7.82], [10.24, 5.34, 3.81], [7.55, 8.7, 2.94], [8.48, 2.29, 5.91], [2.73, 0.73, 4.58], [7.27, 0.3, 5.64], [8.36, 0.75, 7.89], [5.12, 7.35, 8.44], [7.87, 4.66, 2.71], [10.14, 4.17, 9.32], [5.02, 0.55, 6.56], [3.11, 9.53, 7.22], [9.23, 9.43, 9.75], [9.88, 2.94, 3.87], [6.63, 5.69, 9.55], [3.81, 4.9, 6.76], [1.42, 6.16, 9.96], [1.57, 9.35, 3.07], [8.17, 4.46, 0.33], [9.62, 8.64, 7.59], [5.25, 6.71, 6.06], [9.15, 6.93, 9.79], [5.49, 0.57, 4.01], [9.71, 6.21, 1.59], [6.13, 1.14, 8.81], [4.09, 5.33, 1.68], [2.43, 10.31, 0.54], [9.86, 8.01, 3.33], [3.94, 0.33, 2.3], [3.79, 0.91, 9.23], [7.57, 2.33, 3.74], [9.15, 0.33, 3.95], [5.15, 9.62, 0.12], [0.08, 6.31, 7.93], [3.86, 4.53, 4.22], [0.49, 1.49, 5.38], [3.78, 5.26, 9.37], [10.17, 2.44, 7.72], [4.27, 2.56, 5.43], [1.69, 7.24, 4.31]], "Ta": [[5.63, 3.2, 10.33], [2.36, 7.12, 7.18], [7.62, 6.75, 7.23], [9.45, 4.59, 6.49], [3.8, 8.72, 4.7], [8.82, 1.9, 10.25], [5.62, 6.56, 3.36], [0.98, 9.36, 5.66], [3.11, 2.74, 1.26], [6.79, 0.61, 1.69], [3.44, 8.15, 1.8], [2.44, 1.72, 7.15], [0.87, 1.23, 2.26], [0.27, 3.84, 1.53], [5.53, 3.31, 2.8], [6.42, 4.3, 5.66]]}}, "density": {"method": "The volume that VASP's r²SCAN gave after the learned potential's quench.", "known_error": "Against 31 measured amorphous metals it was 3% high on average, and its root-mean-square error in a change was 9%.", "g_per_cm3": 9.56}}